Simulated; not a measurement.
{"material": "amorphous Ca₀.₉Mg₀.₁O₁ on Ga₂AsSb", "family": "amorphous insulators on silicon, germanium and other cubic channels", "design": {"channel": "Ga2AsSb", "host": "Ca", "guest": "Mg", "share": 0.1, "nitrogen": 0}, "what": "one periodic stack of amorphous Ca₀.₉Mg₀.₁O₁ and Ga₂AsSb(001), with two interfaces", "formula": "Ca71Ga48Mg8As20O91Sb20", "method": "A stack is periodic, with two abrupt interfaces on Ga₂AsSb(001), and has no native oxide, interlayer, hydrogen or fixed charge. Both of the channel's faces end in Ga. The insulator has just enough extra anions to take the electrons of the faces' cut bonds. The channel is an unstrained, ordered cell of eight atoms, and not a random alloy. The insulator was melted and quenched between the faces by the learned potential PET-MAD, with every mass set to 25 u, under restraints that keep the channel whole, its back bonds free of anions, the anions apart and the film unpolarised. Then r²SCAN relaxed it for up to about eight steps at one k-point, with the channel's inner planes held, and lined up the two sides by the potentials at their atoms. The insulator's edges are medians over 6 cells of the glass alone, which PET-MAD quenched and r²SCAN relaxed. They are from PBE0 with 1/ε∞ of exact exchange, in one snapshot of PET-MAD's zero-point and 300 K vibrations. The channel's edges are HSE06's at r²SCAN's lattice, with the valence edge raised as spin–orbit coupling raises r²SCAN's. The code is our DFT code, but for the channel's lattice and spin–orbit shift and the glass's ε∞, which are VASP's.", "check_against_measurements": {"summary": "This method failed its check, against internal photoemission from one group on 12 channels and photoemission from seven groups on silicon. Between channels, a change in the insulator's conduction edge over the channel's valence edge was 0.68 eV off (root mean square), where 0.5 was allowed and predicting no change gives 0.70. A change of insulator was 0.69 eV off for electrons, against 0.64, and 0.87 for holes, against 0.92. Without silica, both were about twice as far off as predicting no change. Against internal photoemission, the conduction edges of insulators other than silica lay 0.5 eV too low on silicon, on average, and 0.5 eV too high on germanium. Barriers for holes were 0.7 eV too high on average, and Al₂O₃'s and HfO₂'s on silicon 0.9 to 2.3 eV too high. Nine of the alloy channels weren't compared, SiGe among them. The channel's gap, which the barrier for electrons subtracts, is unchecked, as are the density, the permittivity and the bonds.", "properties": {}}, "caveats": ["The potential feels no long-range field, and it sets where the ions near the interface end up, and so the interface's dipole. Melting eight pairs again in r²SCAN moved their mean barriers by up to 0.7 eV, and the standard errors leave that out.", "A stack has a gap if r²SCAN gives it over 0.3 eV at its one k-point. The others are averaged in, and the mean is unsound if they are the majority.", "By our own rule, a cell is partly crystallised if its cations' strongest Bragg peak is over half a perfect crystal's. Glassy ones have 0.15 to 0.4 of it, and some lie between.", "The hybrid's gaps of these glasses can miss those of real films by about 2 eV either way. Silica's is 9.9 eV against a measured 8.9 (Afanas'ev and Stesmans, 2000)."], "this_stack": {"electron_barrier_ev": 1.77, "hole_barrier_ev": 2.637, "r2scan_gap_at_one_k_point_ev": 1.233}, "mean_of_all_stacks": {"electron_barrier_ev": 1.734, "hole_barrier_ev": 2.673, "percent_with_a_gap": 100.0}, "partly_crystallised": false, "strongest_bragg_peak_of_the_cations": 0.204, "mean_atom_of_the_channel_faces": {"bonds_to_insulator_anions": 2.0, "bonds_to_insulator_cations": 0.062, "bonds_along_the_face": 0.0, "share_with_under_four_bonds": 0.0}, "largest_force_left_ev_angstrom": 0.058, "quench_ps": 14.1, "structure_from_learned_potential": {"lattice_angstrom": [[11.814, 0.0, 0.0], [0.0, 11.814, 0.0], [0.0, 0.0, 37.818]], "sites_fractional": [["Ga", 0.9829, 0.9803, 0.3912], ["Ga", 0.2853, 0.2723, 0.4004], ["Ga", 0.0563, 0.5117, 0.4034], ["Ga", 0.2179, 0.7402, 0.3862], ["Ga", 0.5344, 0.0259, 0.3885], ["Ga", 0.7227, 0.249, 0.3919], ["Ga", 0.4794, 0.4803, 0.3885], ["Ga", 0.7744, 0.7861, 0.3919], ["As", 0.1394, 0.3758, 0.3585], ["Sb", 0.3731, 0.1271, 0.3533], ["As", 0.112, 0.8745, 0.3496], ["Sb", 0.3736, 0.63, 0.3503], ["As", 0.6171, 0.3743, 0.3502], ["Sb", 0.8751, 0.1341, 0.3546], ["As", 0.637, 0.8831, 0.3505], ["Sb", 0.8865, 0.6177, 0.3583], ["Ga", 0.0144, 0.2552, 0.3158], ["Ga", 0.2386, 0.9993, 0.313], ["Ga", 0.0035, 0.7445, 0.3123], ["Ga", 0.2409, 0.4986, 0.3135], ["Ga", 0.5056, 0.2472, 0.3118], ["Ga", 0.7489, 0.0095, 0.3121], ["Ga", 0.5143, 0.754, 0.3126], ["Ga", 0.7426, 0.5025, 0.3143], ["As", 0.125, 0.125, 0.2733], ["Sb", 0.375, 0.375, 0.2733], ["As", 0.125, 0.625, 0.2733], ["Sb", 0.375, 0.875, 0.2733], ["As", 0.625, 0.125, 0.2733], ["Sb", 0.875, 0.375, 0.2733], ["As", 0.625, 0.625, 0.2733], ["Sb", 0.875, 0.875, 0.2733], ["Ga", 0.0087, 0.0, 0.2343], ["Ga", 0.2413, 0.25, 0.2343], ["Ga", 0.0087, 0.5, 0.2343], ["Ga", 0.2413, 0.75, 0.2343], ["Ga", 0.5087, 0.0, 0.2343], ["Ga", 0.7413, 0.25, 0.2343], ["Ga", 0.5087, 0.5, 0.2343], ["Ga", 0.7413, 0.75, 0.2343], ["As", 0.125, 0.375, 0.1952], ["Sb", 0.375, 0.125, 0.1952], ["As", 0.125, 0.875, 0.1952], ["Sb", 0.375, 0.625, 0.1952], ["As", 0.625, 0.375, 0.1952], ["Sb", 0.875, 0.125, 0.1952], ["As", 0.625, 0.875, 0.1952], ["Sb", 0.875, 0.625, 0.1952], ["Ga", 0.0087, 0.25, 0.1562], ["Ga", 0.2413, 0.0, 0.1562], ["Ga", 0.0087, 0.75, 0.1562], ["Ga", 0.2413, 0.5, 0.1562], ["Ga", 0.5087, 0.25, 0.1562], ["Ga", 0.7413, 0.0, 0.1562], ["Ga", 0.5087, 0.75, 0.1562], ["Ga", 0.7413, 0.5, 0.1562], ["As", 0.125, 0.125, 0.1171], ["Sb", 0.375, 0.375, 0.1171], ["As", 0.125, 0.625, 0.1171], ["Sb", 0.375, 0.875, 0.1171], ["As", 0.625, 0.125, 0.1171], ["Sb", 0.875, 0.375, 0.1171], ["As", 0.625, 0.625, 0.1171], ["Sb", 0.875, 0.875, 0.1171], ["Ga", 0.0137, 0.9987, 0.0782], ["Ga", 0.2359, 0.2532, 0.078], ["Ga", 0.008, 0.5038, 0.0787], ["Ga", 0.2393, 0.7481, 0.077], ["Ga", 0.5041, 0.0081, 0.0784], ["Ga", 0.7405, 0.2451, 0.0768], ["Ga", 0.509, 0.5052, 0.0773], ["Ga", 0.7407, 0.7464, 0.0772], ["As", 0.1266, 0.3876, 0.039], ["Sb", 0.3731, 0.1378, 0.0383], ["As", 0.1217, 0.8697, 0.0373], ["Sb", 0.3795, 0.6343, 0.0358], ["As", 0.6162, 0.3721, 0.0393], ["Sb", 0.8922, 0.1305, 0.0385], ["As", 0.621, 0.881, 0.0409], ["Sb", 0.8689, 0.6118, 0.0371], ["Ga", 0.9932, 0.2958, 0.9984], ["Ga", 0.2671, 0.9815, 0.0036], ["Ga", 0.9709, 0.7652, 0.9995], ["Ga", 0.2631, 0.4877, 0.9988], ["Ga", 0.4702, 0.2974, 0.9965], ["Ga", 0.7738, 0.9751, 0.0072], ["Ga", 0.4836, 0.7935, 0.9981], ["Ga", 0.7571, 0.4535, 0.999], ["Ca", 0.2504, 0.7277, 0.469], ["O", 0.9297, 0.3155, 0.7419], ["O", 0.3615, 0.3508, 0.5498], ["O", 0.8896, 0.0578, 0.738], ["Ca", 0.7456, 0.3614, 0.7707], ["O", 0.5381, 0.3, 0.4876], ["Ca", 0.4388, 0.6491, 0.8331], ["O", 0.4101, 0.1631, 0.8295], ["Ca", 0.9205, 0.8439, 0.6013], ["O", 0.4469, 0.744, 0.4848], ["Ca", 0.6467, 0.938, 0.6013], ["Mg", 0.4716, 0.2384, 0.5319], ["O", 0.5337, 0.7471, 0.9535], ["O", 0.3139, 0.7856, 0.8085], ["O", 0.3932, 0.3776, 0.4133], ["O", 0.2458, 0.9988, 0.8822], ["Ca", 0.1602, 0.9743, 0.629], ["O", 0.9761, 0.0261, 0.9137], ["O", 0.0227, 0.4475, 0.6298], ["O", 0.6362, 0.0394, 0.8295], ["Ca", 0.0154, 0.9832, 0.6984], ["O", 0.9946, 0.7494, 0.952], ["O", 0.0548, 0.698, 0.4933], ["Ca", 0.9507, 0.3136, 0.8646], ["Ca", 0.1389, 0.129, 0.9207], ["Ca", 0.4585, 0.8939, 0.6857], ["O", 0.2173, 0.0196, 0.9597], ["Ca", 0.2562, 0.8041, 0.8647], ["O", 0.5154, 0.84, 0.5709], ["Ca", 0.9381, 0.7136, 0.7005], ["Ca", 0.8769, 0.4527, 0.6953], ["Ca", 0.9768, 0.2503, 0.637], ["O", 0.2663, 0.6001, 0.6557], ["O", 0.5592, 0.5449, 0.5256], ["Ca", 0.6084, 0.5535, 0.6529], ["O", 0.4041, 0.9211, 0.9843], ["O", 0.8322, 0.8402, 0.9901], ["Ca", 0.4869, 0.9138, 0.5158], ["O", 0.2807, 0.1885, 0.441], ["O", 0.3061, 0.873, 0.65], ["Ca", 0.3813, 0.7399, 0.6087], ["Ca", 0.6412, 0.6657, 0.4851], ["O", 0.8142, 0.285, 0.6701], ["O", 0.246, 0.2605, 0.8932], ["O", 0.4053, 0.0932, 0.5141], ["Ca", 0.4056, 0.6065, 0.6972], ["O", 0.7812, 0.8142, 0.7233], ["Ca", 0.6995, 0.8662, 0.8446], ["Ca", 0.9913, 0.1475, 0.4738], ["Ca", 0.2173, 0.3456, 0.5147], ["Ca", 0.8737, 0.5781, 0.6124], ["O", 0.5412, 0.5572, 0.4272], ["Ca", 0.9904, 0.4897, 0.7641], ["O", 0.759, 0.7458, 0.523], ["O", 0.9067, 0.9944, 0.499], ["Ca", 0.2044, 0.503, 0.8418], ["Ca", 0.6572, 0.3596, 0.9234], ["O", 0.0963, 0.1889, 0.5213], ["Ca", 0.0037, 0.9698, 0.8565], ["O", 0.8823, 0.8534, 0.8242], ["O", 0.5369, 0.2366, 0.9565], ["O", 0.1384, 0.6404, 0.4151], ["O", 0.7844, 0.3521, 0.421], ["O", 0.3146, 0.7405, 0.7263], ["Ca", 0.1322, 0.5541, 0.5835], ["O", 0.6566, 0.9891, 0.5007], ["O", 0.8979, 0.2176, 0.5859], ["O", 0.7986, 0.2647, 0.8971], ["O", 0.7414, 0.0353, 0.9626], ["O", 0.5805, 0.3186, 0.7975], ["Ca", 0.731, 0.1429, 0.5265], ["O", 0.684, 0.1965, 0.7339], ["Ca", 0.1478, 0.4731, 0.6713], ["Ca", 0.2253, 0.0501, 0.5287], ["Ca", 0.4612, 0.9935, 0.8516], ["O", 0.0815, 0.5994, 0.8042], ["O", 0.4863, 0.0001, 0.9139], ["Ca", 0.7117, 0.7868, 0.6666], ["Ca", 0.6815, 0.4047, 0.517], ["O", 0.0192, 0.8416, 0.6566], ["Ca", 0.497, 0.4227, 0.5846], ["Ca", 0.687, 0.9999, 0.7176], ["O", 0.6936, 0.5116, 0.9588], ["Ca", 0.9458, 0.1828, 0.7849], ["O", 0.7219, 0.8086, 0.9046], ["Ca", 0.1914, 0.7574, 0.68], ["Ca", 0.5553, 0.0522, 0.9667], ["O", 0.8133, 0.5308, 0.7507], ["O", 0.0496, 0.2579, 0.9546], ["O", 0.8722, 0.89, 0.414], ["Ca", 0.9475, 0.3432, 0.5459], ["Ca", 0.49, 0.4657, 0.7703], ["Ca", 0.4425, 0.8079, 0.7655], ["O", 0.5488, 0.7175, 0.6867], ["Ca", 0.9682, 0.0721, 0.5551], ["Ca", 0.6363, 0.6845, 0.5687], ["O", 0.6844, 0.7605, 0.4313], ["Mg", 0.5596, 0.8407, 0.9093], ["O", 0.8501, 0.3397, 0.9828], ["Ca", 0.4742, 0.1557, 0.4581], ["O", 0.7533, 0.7627, 0.6105], ["O", 0.4984, 0.9663, 0.4326], ["Ca", 0.7267, 0.5324, 0.4208], ["Ca", 0.1089, 0.883, 0.931], ["O", 0.0455, 0.5575, 0.7111], ["Ca", 0.3868, 0.6151, 0.5294], ["O", 0.9917, 0.6842, 0.5772], ["O", 0.0211, 0.4519, 0.447], ["Ca", 0.8666, 0.1761, 0.9424], ["Ca", 0.0044, 0.8662, 0.4668], ["Ca", 0.1782, 0.7305, 0.7688], ["Ca", 0.4839, 0.7695, 0.426], ["Ca", 0.1678, 0.3879, 0.9275], ["Ca", 0.8925, 0.8842, 0.7652], ["Ca", 0.8974, 0.617, 0.5246], ["O", 0.8044, 0.4701, 0.5674], ["Ca", 0.1248, 0.7904, 0.543], ["Mg", 0.7831, 0.9055, 0.5235], ["O", 0.0437, 0.1465, 0.8349], ["O", 0.2732, 0.5293, 0.4868], ["O", 0.0608, 0.4743, 0.8842], ["O", 0.2589, 0.6846, 0.5663], ["Ca", 0.7376, 0.3102, 0.603], ["Ca", 0.3658, 0.6406, 0.9324], ["Ca", 0.4255, 0.2113, 0.9059], ["O", 0.853, 0.2712, 0.4982], ["O", 0.0478, 0.8289, 0.7368], ["Ca", 0.2309, 0.1525, 0.8444], ["Mg", 0.1048, 0.5418, 0.4841], ["O", 0.0658, 0.7915, 0.8767], ["O", 0.517, 0.9704, 0.7426], ["O", 0.3558, 0.3816, 0.9771], ["Ca", 0.7184, 0.6925, 0.9545], ["O", 0.5452, 0.3178, 0.8782], ["O", 0.1058, 0.9574, 0.5731], ["O", 0.0766, 0.1109, 0.6603], ["O", 0.2085, 0.5496, 0.9576], ["O", 0.781, 0.5231, 0.4777], ["O", 0.6366, 0.1303, 0.4115], ["O", 0.7953, 0.6008, 0.6694], ["O", 0.6265, 0.9576, 0.6622], ["O", 0.0613, 0.0194, 0.431], ["O", 0.0754, 0.4697, 0.531], ["Ca", 0.8501, 0.902, 0.9327], ["O", 0.5134, 0.8086, 0.8612], ["Ca", 0.6156, 0.3038, 0.6871], ["O", 0.5097, 0.5995, 0.6051], ["O", 0.6184, 0.2621, 0.5584], ["Mg", 0.4593, 0.3253, 0.8333], ["Ca", 0.7014, 0.9634, 0.4455], ["Ca", 0.1069, 0.638, 0.915], ["O", 0.8034, 0.9808, 0.5693], ["Ca", 0.69, 0.2247, 0.8474], ["O", 0.8437, 0.3018, 0.8173], ["Mg", 0.8427, 0.2034, 0.7149], ["O", 0.5489, 0.4718, 0.7123], ["Ca", 0.2504, 0.9955, 0.4389], ["Ca", 0.5511, 0.1294, 0.7798], ["O", 0.3721, 0.4577, 0.8167], ["O", 0.5934, 0.3761, 0.6345], ["Mg", 0.8721, 0.3909, 0.4621], ["Ca", 0.965, 0.6883, 0.8404], ["Ca", 0.6716, 0.6445, 0.7351], ["O", 0.1942, 0.9058, 0.4911], ["O", 0.2961, 0.8195, 0.4197], ["Mg", 0.3373, 0.9445, 0.9302], ["O", 0.5396, 0.6476, 0.7799], ["O", 0.2943, 0.6166, 0.8783], ["Ca", 0.443, 0.4504, 0.4681], ["O", 0.2715, 0.7947, 0.9266]]}, "structure_after_r2scan": {"lattice_angstrom": [[11.814, 0.0, 0.0], [0.0, 11.814, 0.0], [0.0, 0.0, 37.818]], "sites_fractional": [["Ga", 0.9817, 0.9772, 0.3908], ["Ga", 0.2849, 0.2697, 0.3988], ["Ga", 0.0518, 0.5107, 0.4023], ["Ga", 0.2174, 0.7395, 0.3856], ["Ga", 0.5354, 0.0216, 0.3872], ["Ga", 0.7217, 0.2464, 0.3906], ["Ga", 0.4763, 0.4791, 0.3883], ["Ga", 0.7722, 0.7837, 0.3909], ["As", 0.1383, 0.3749, 0.3578], ["Sb", 0.3744, 0.1247, 0.3523], ["As", 0.111, 0.8732, 0.349], ["Sb", 0.3723, 0.6288, 0.3495], ["As", 0.6149, 0.3735, 0.3496], ["Sb", 0.8766, 0.1332, 0.3541], ["As", 0.6375, 0.8815, 0.3492], ["Sb", 0.8851, 0.6168, 0.3577], ["Ga", 0.0152, 0.255, 0.3154], ["Ga", 0.238, 0.9983, 0.313], ["Ga", 0.0025, 0.7429, 0.3121], ["Ga", 0.2391, 0.497, 0.3133], ["Ga", 0.505, 0.2461, 0.3113], ["Ga", 0.7497, 0.0098, 0.3119], ["Ga", 0.5136, 0.753, 0.3124], ["Ga", 0.7418, 0.5014, 0.3144], ["As", 0.125, 0.125, 0.2733], ["Sb", 0.375, 0.375, 0.2733], ["As", 0.125, 0.625, 0.2733], ["Sb", 0.375, 0.875, 0.2733], ["As", 0.625, 0.125, 0.2733], ["Sb", 0.875, 0.375, 0.2733], ["As", 0.625, 0.625, 0.2733], ["Sb", 0.875, 0.875, 0.2733], ["Ga", 0.0087, 0.0, 0.2343], ["Ga", 0.2413, 0.25, 0.2343], ["Ga", 0.0087, 0.5, 0.2343], ["Ga", 0.2413, 0.75, 0.2343], ["Ga", 0.5087, 0.0, 0.2343], ["Ga", 0.7413, 0.25, 0.2343], ["Ga", 0.5087, 0.5, 0.2343], ["Ga", 0.7413, 0.75, 0.2343], ["As", 0.125, 0.375, 0.1952], ["Sb", 0.375, 0.125, 0.1952], ["As", 0.125, 0.875, 0.1952], ["Sb", 0.375, 0.625, 0.1952], ["As", 0.625, 0.375, 0.1952], ["Sb", 0.875, 0.125, 0.1952], ["As", 0.625, 0.875, 0.1952], ["Sb", 0.875, 0.625, 0.1952], ["Ga", 0.0087, 0.25, 0.1562], ["Ga", 0.2413, 0.0, 0.1562], ["Ga", 0.0087, 0.75, 0.1562], ["Ga", 0.2413, 0.5, 0.1562], ["Ga", 0.5087, 0.25, 0.1562], ["Ga", 0.7413, 0.0, 0.1562], ["Ga", 0.5087, 0.75, 0.1562], ["Ga", 0.7413, 0.5, 0.1562], ["As", 0.125, 0.125, 0.1171], ["Sb", 0.375, 0.375, 0.1171], ["As", 0.125, 0.625, 0.1171], ["Sb", 0.375, 0.875, 0.1171], ["As", 0.625, 0.125, 0.1171], ["Sb", 0.875, 0.375, 0.1171], ["As", 0.625, 0.625, 0.1171], ["Sb", 0.875, 0.875, 0.1171], ["Ga", 0.015, 0.9975, 0.0782], ["Ga", 0.2372, 0.2514, 0.0781], ["Ga", 0.0107, 0.5015, 0.0781], ["Ga", 0.2393, 0.7465, 0.0769], ["Ga", 0.5061, 0.006, 0.0782], ["Ga", 0.7419, 0.244, 0.0777], ["Ga", 0.5077, 0.5065, 0.0776], ["Ga", 0.7426, 0.7442, 0.077], ["As", 0.1263, 0.3802, 0.0379], ["Sb", 0.3761, 0.1369, 0.0384], ["As", 0.1209, 0.868, 0.0371], ["Sb", 0.3756, 0.6286, 0.0348], ["As", 0.6219, 0.3747, 0.0411], ["Sb", 0.8868, 0.124, 0.0387], ["As", 0.621, 0.8761, 0.0403], ["Sb", 0.8709, 0.6095, 0.0363], ["Ga", 0.9861, 0.2844, 0.9994], ["Ga", 0.2676, 0.9794, 0.0045], ["Ga", 0.9724, 0.7627, 0.9981], ["Ga", 0.2641, 0.4756, 0.9967], ["Ga", 0.4828, 0.2961, 0.9994], ["Ga", 0.7728, 0.9677, 0.0055], ["Ga", 0.4817, 0.7885, 0.9977], ["Ga", 0.7583, 0.4516, 0.9983], ["Ca", 0.2454, 0.7212, 0.4683], ["O", 0.9232, 0.3023, 0.74], ["O", 0.3469, 0.3234, 0.5511], ["O", 0.882, 0.0448, 0.7365], ["Ca", 0.741, 0.345, 0.7687], ["O", 0.5246, 0.2947, 0.4869], ["Ca", 0.4363, 0.6379, 0.8329], ["O", 0.4023, 0.1571, 0.8244], ["Ca", 0.9128, 0.8331, 0.6008], ["O", 0.4413, 0.7406, 0.4836], ["Ca", 0.6383, 0.9207, 0.6006], ["Mg", 0.4623, 0.2236, 0.5304], ["O", 0.5297, 0.737, 0.9534], ["O", 0.303, 0.7566, 0.8088], ["O", 0.3883, 0.3774, 0.4122], ["O", 0.2535, 0.0007, 0.8838], ["Ca", 0.155, 0.9638, 0.6277], ["O", 0.9769, 0.0213, 0.9123], ["O", 0.0166, 0.4376, 0.6267], ["O", 0.6363, 0.0394, 0.8309], ["Ca", 0.0056, 0.971, 0.6966], ["O", 0.0007, 0.7507, 0.9508], ["O", 0.0479, 0.6907, 0.4921], ["Ca", 0.9492, 0.3065, 0.8599], ["Ca", 0.1409, 0.1272, 0.9217], ["Ca", 0.4483, 0.8797, 0.6869], ["O", 0.218, 0.0166, 0.9604], ["Ca", 0.2701, 0.8054, 0.8647], ["O", 0.5078, 0.8229, 0.569], ["Ca", 0.93, 0.7018, 0.6989], ["Ca", 0.8676, 0.4409, 0.6936], ["Ca", 0.9677, 0.2393, 0.6347], ["O", 0.2669, 0.5942, 0.6589], ["O", 0.548, 0.5348, 0.5214], ["Ca", 0.5902, 0.5395, 0.6513], ["O", 0.4033, 0.9173, 0.9854], ["O", 0.8315, 0.8331, 0.9883], ["Ca", 0.4824, 0.9062, 0.5148], ["O", 0.2794, 0.1842, 0.4387], ["O", 0.2992, 0.864, 0.6496], ["Ca", 0.3716, 0.7229, 0.6106], ["Ca", 0.6339, 0.6576, 0.483], ["O", 0.8057, 0.2737, 0.668], ["O", 0.2266, 0.275, 0.8941], ["O", 0.3963, 0.0811, 0.5107], ["Ca", 0.3976, 0.5995, 0.7023], ["O", 0.7735, 0.8005, 0.7222], ["Ca", 0.695, 0.8621, 0.844], ["Ca", 0.9818, 0.1386, 0.4735], ["Ca", 0.2089, 0.335, 0.5143], ["Ca", 0.8634, 0.5685, 0.6111], ["O", 0.5388, 0.5548, 0.4268], ["Ca", 0.9814, 0.4793, 0.7621], ["O", 0.7491, 0.736, 0.5216], ["O", 0.8985, 0.9839, 0.498], ["Ca", 0.203, 0.5044, 0.8408], ["Ca", 0.667, 0.3516, 0.9241], ["O", 0.0884, 0.1785, 0.5205], ["Ca", 0.0021, 0.9632, 0.8547], ["O", 0.8784, 0.8431, 0.8242], ["O", 0.5468, 0.2384, 0.9586], ["O", 0.1368, 0.6375, 0.4132], ["O", 0.7818, 0.3487, 0.42], ["O", 0.3118, 0.747, 0.7268], ["Ca", 0.1195, 0.5437, 0.5805], ["O", 0.6508, 0.9833, 0.5005], ["O", 0.8836, 0.2062, 0.5836], ["O", 0.8045, 0.2609, 0.895], ["O", 0.7431, 0.0287, 0.961], ["O", 0.5815, 0.3101, 0.7995], ["Ca", 0.7284, 0.1321, 0.529], ["O", 0.6763, 0.1861, 0.7324], ["Ca", 0.1419, 0.4668, 0.6686], ["Ca", 0.2192, 0.0415, 0.5292], ["Ca", 0.4665, 0.0117, 0.8586], ["O", 0.0744, 0.5877, 0.8017], ["O", 0.4929, 0.9809, 0.9169], ["Ca", 0.7014, 0.7724, 0.6656], ["Ca", 0.6718, 0.3942, 0.5152], ["O", 0.0116, 0.8281, 0.6556], ["Ca", 0.4834, 0.4038, 0.5833], ["Ca", 0.6794, 0.9875, 0.717], ["O", 0.6916, 0.506, 0.9582], ["Ca", 0.9451, 0.1695, 0.7823], ["O", 0.7184, 0.7973, 0.9036], ["Ca", 0.1859, 0.7522, 0.6809], ["Ca", 0.5567, 0.051, 0.966], ["O", 0.8031, 0.5153, 0.7484], ["O", 0.0424, 0.2477, 0.9553], ["O", 0.8702, 0.8869, 0.4126], ["Ca", 0.9365, 0.3353, 0.5454], ["Ca", 0.4895, 0.4529, 0.7714], ["Ca", 0.435, 0.8041, 0.7687], ["O", 0.5374, 0.7024, 0.684], ["Ca", 0.9617, 0.0609, 0.5544], ["Ca", 0.6301, 0.6685, 0.5672], ["O", 0.682, 0.7568, 0.4299], ["Mg", 0.5562, 0.8285, 0.9087], ["O", 0.8492, 0.338, 0.9811], ["Ca", 0.4709, 0.1504, 0.4562], ["O", 0.7445, 0.7504, 0.6092], ["O", 0.4999, 0.9619, 0.4311], ["Ca", 0.7238, 0.5281, 0.42], ["Ca", 0.1121, 0.8852, 0.9294], ["O", 0.0355, 0.5439, 0.7086], ["Ca", 0.385, 0.6204, 0.5305], ["O", 0.9806, 0.6745, 0.5751], ["O", 0.0174, 0.4482, 0.4454], ["Ca", 0.867, 0.1659, 0.9406], ["Ca", 0.0004, 0.8587, 0.4658], ["Ca", 0.171, 0.7205, 0.7683], ["Ca", 0.4799, 0.7684, 0.4254], ["Ca", 0.1186, 0.394, 0.9254], ["Ca", 0.8857, 0.8696, 0.7644], ["Ca", 0.8891, 0.6095, 0.5226], ["O", 0.791, 0.461, 0.5666], ["Ca", 0.1165, 0.7815, 0.5425], ["Mg", 0.7751, 0.895, 0.5229], ["O", 0.0457, 0.1409, 0.8328], ["O", 0.268, 0.5268, 0.4879], ["O", 0.0444, 0.4935, 0.88], ["O", 0.2486, 0.6754, 0.5672], ["Ca", 0.7257, 0.2998, 0.6025], ["Ca", 0.3667, 0.6324, 0.9336], ["Ca", 0.401, 0.2878, 0.9198], ["O", 0.8454, 0.2639, 0.4974], ["O", 0.0408, 0.817, 0.7351], ["Ca", 0.231, 0.1529, 0.8462], ["Mg", 0.0997, 0.535, 0.4835], ["O", 0.0754, 0.792, 0.8747], ["O", 0.5134, 0.9604, 0.7435], ["O", 0.3723, 0.3806, 0.976], ["Ca", 0.7141, 0.6869, 0.9553], ["O", 0.5358, 0.3167, 0.881], ["O", 0.098, 0.9473, 0.5724], ["O", 0.0627, 0.0965, 0.6577], ["O", 0.2071, 0.5323, 0.9552], ["O", 0.776, 0.5155, 0.4769], ["O", 0.6362, 0.1269, 0.4095], ["O", 0.7814, 0.5874, 0.6682], ["O", 0.6171, 0.9433, 0.6617], ["O", 0.0586, 0.0145, 0.4309], ["O", 0.0642, 0.4596, 0.5289], ["Ca", 0.8498, 0.8929, 0.9308], ["O", 0.5031, 0.811, 0.8595], ["Ca", 0.6043, 0.2918, 0.6864], ["O", 0.4977, 0.5827, 0.6012], ["O", 0.6081, 0.2513, 0.5572], ["Mg", 0.4558, 0.3148, 0.8344], ["Ca", 0.7006, 0.9602, 0.4454], ["Ca", 0.1183, 0.646, 0.9139], ["O", 0.796, 0.9686, 0.5687], ["Ca", 0.6877, 0.2225, 0.8471], ["O", 0.8406, 0.2861, 0.8149], ["Mg", 0.8347, 0.1909, 0.7129], ["O", 0.5374, 0.4573, 0.7123], ["Ca", 0.247, 0.9922, 0.4407], ["Ca", 0.5446, 0.1189, 0.7805], ["O", 0.37, 0.4481, 0.8174], ["O", 0.5783, 0.3605, 0.6337], ["Mg", 0.8688, 0.3847, 0.4614], ["Ca", 0.9703, 0.6757, 0.842], ["Ca", 0.6642, 0.6311, 0.7331], ["O", 0.1865, 0.8975, 0.4914], ["O", 0.2921, 0.8183, 0.4197], ["Mg", 0.3413, 0.9387, 0.9326], ["O", 0.5299, 0.6375, 0.7777], ["O", 0.2987, 0.611, 0.879], ["Ca", 0.4363, 0.4499, 0.4685], ["O", 0.272, 0.7885, 0.9272]]}, "definitions": "The barrier for holes is the channel's valence edge less the insulator's, and that for electrons is the insulator's conduction edge less the channel's. By our own rule, the glass's valence edge passes over one filled level for every 20 anions, which in oxides usually puts it 0.2 to 0.7 eV under the highest, and with nitrogen can put it further. Its conduction edge passes over up to as many empty levels that are spread over fewer than ten atoms.", "run_times": ["r²SCAN and HSE06 on the channel's crystal in our DFT code (8 atoms): 91 s on 16 vCPUs (AMD EPYC).", "melt, quench and vibrations of the glass with PET-MAD, 6 runs (114 atoms): 2,491 to 3,576 s each on 4 vCPUs (AMD EPYC).", "r²SCAN relaxation of the glass in our DFT code, 6 runs (114 atoms): 143 to 1,750 s each on 16 vCPUs (AMD EPYC, Intel Xeon).", "levels of the glass in our DFT code, once with HSE06 and twice with dielectric-dependent PBE0, 6 runs (114 atoms): 460 to 734 s each on 16 vCPUs (AMD EPYC, Intel Xeon).", "melt and quench of the insulator on the channel with PET-MAD, 10 runs (258 atoms): 601 to 1,507 s each on 16 vCPUs (AMD EPYC, Intel Xeon).", "r²SCAN relaxation of the stack in our DFT code, 10 runs (258 atoms): 373 to 767 s each on 16 vCPUs (AMD EPYC, Intel Xeon)."]}